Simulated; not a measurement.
{"formula": "NH4FeMo2O8", "space_group": "Pnma", "property": "orbital make-up of the electronic states", "method": {"name": "r²SCAN+U (U = 2.5 eV on Fe and 2.7 eV on Mo), with Löwdin's projections of the states", "program": "our DFT code", "known_error": "In our tests on eleven compounds of Cr to Ni, VASP's U, which acts on other orbitals than our DFT code's, gave the d states 1 to 9 points more of the valence edge, in one made the lowest empty state another band's, and moved the d states' centre up by up to 0.4 eV and the anion's p down by up to 0.6 in the five where those were compared, while another choice of orbitals often changes a share by 10 to 60% of itself."}, "notes": ["Our DFT code projects the states on free atoms' orbitals, made orthogonal by Löwdin's method, and our own script averages over energy, so counts and shares are approximate.", "A shell's centre is the mean energy of the middle 80% of its filled states, over all its element's atoms, and its marks are the means around their 10% and 90% points. Its count includes its share of the bonds, so a formally empty shell has one too.", "What a shell has below the lowest energy that is counted, as in the 2s bands of N, O and F, is left out, so its count can be short.", "Energies are from the valence-band top, and states are counted down to −12 eV. A shell may have gaps between its marks, so its centre is a mean and needn't be a level. Weight in a distant band can pull a mark far out, and the centre too.", "The U lowers the filled states of the shell that it acts on and raises the empty ones, so these figures depend on its size.", "The shares of the highest filled and the lowest empty state are means over any states that are degenerate with them. Those within 0.3 eV can differ, since a flatter band nearby can outweigh that state.", "The rest of the states lies in shells that aren't named, such as most elements' outer s, or in no orbital, as between the atoms. Most metals' empty p shells aren't projected on, so their neighbours' counts and shares take in part of that weight.", "The remaining notes are on the crystal's structure and ground state.", "In our tests on oxides, the gap in r²SCAN with a U missed measured ones by 0.5 eV on average, and was about as often too wide as too narrow.", "r²SCAN+U can choose the wrong magnetic order, or give one to a crystal that really has none."], "values": {"filled_shells": {"N 2p": {"electrons_per_atom": 4.2, "centre_eV": -7.33, "lower_mark_eV": -7.4, "upper_mark_eV": -6.4}, "H 1s": {"electrons_per_atom": 0.4, "centre_eV": -7.34, "lower_mark_eV": -7.4, "upper_mark_eV": -6.9}, "Fe 3d": {"electrons_per_atom": 5.5, "centre_eV": -5.52, "lower_mark_eV": -6.7, "upper_mark_eV": -1.6}, "Mo 4d": {"electrons_per_atom": 3.4, "centre_eV": -3.65, "lower_mark_eV": -4.9, "upper_mark_eV": -2.4}, "O 2p": {"electrons_per_atom": 4.8, "centre_eV": -2.1, "lower_mark_eV": -4.5, "upper_mark_eV": -0.5}}, "shares_within_0.3_eV_of_the_valence_band_top_percent": {"O 2p": 86, "Fe 3d": 9, "Mo 4d": 1, "the rest": 3}, "shares_within_0.3_eV_of_the_conduction_band_bottom_percent": {"Fe 3d": 82, "O 2p": 9, "Mo 4d": 8, "the rest": 1}, "shares_of_the_highest_filled_state_percent": {"O 2p": 86, "Fe 3d": 10, "Mo 4d": 1, "the rest": 3}, "shares_of_the_lowest_empty_state_percent": {"Fe 3d": 79, "Mo 4d": 12, "O 2p": 7, "the rest": 2}}, "structure": {"cell": {"a": 14.794, "b": 5.671, "c": 8.77}, "sites": [["N", "4c", 0.1178, 0.25, 0.0388], ["H", "4c", 0.0717, 0.25, 0.1263], ["H", "4c", 0.1815, 0.25, 0.085], ["H", "8d", 0.109, 0.1027, 0.9727], ["Fe", "4c", 0.3835, 0.25, 0.1893], ["Mo", "4c", 0.2203, 0.25, 0.4993], ["Mo", "4c", 0.4659, 0.25, 0.7924], ["O", "4c", 0.1354, 0.25, 0.3673], ["O", "4c", 0.3244, 0.25, 0.3926], ["O", "4c", 0.3648, 0.25, 0.6961], ["O", "4c", 0.4486, 0.25, 0.9913], ["O", "8d", 0.0306, 0.501, 0.7694], ["O", "8d", 0.204, 0.5111, 0.6103]], "relaxed_in": "r²SCAN+U (U = 2.5 eV on Fe and 2.7 eV on Mo)", "starting_structure": "a measured one from the Crystallography Open Database"}, "ground_state": {"method": "r²SCAN+U", "program": "our DFT code", "energy_above_hull_meV_per_atom": 44, "magnetic_order": "antiferromagnetic"}, "run_times": {"this_property": ["Our DFT code, r²SCAN+U single point with density of states (64 atoms, 45 k-points, 280-point k-mesh for the density of states, spin-polarised): 13 min on 16 vCPUs (Intel Xeon)."]}}